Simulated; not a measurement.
{"material": "amorphous Si₅₄Mg₂₇B₁₀Ca₉ oxynitride with 23% N", "nominal_atomic_percent": {"B": 4.12, "Ca": 3.71, "Mg": 11.13, "N": 13.52, "O": 45.26, "Si": 22.26}, "how_its_cells_were_made": "The learned potential PET-MAD-S 1.6 cooled 6 melts of about 102 atoms (starting temperature 3800 to 4300 K) at 100 to 120 K/ps, with its pressure corrected to DFT's, to 45% of their starting temperature, and then to 300 K in a few ps. VASP, in r²SCAN+rVV10 without spin, then relaxed each glass's atoms and volume at 0 K. Springs kept the hot anions from pairing. So fast a quench leaves more disorder than a real glass has, and the composition may really crystallise or unmix.", "caution": "Some of these results are doubtful; see the notes after them.", "cell": "Number 4 of 6. One cell's values scatter about the glass's.", "atoms_in_the_cell": {"B": 4, "Ca": 4, "Mg": 11, "N": 14, "O": 46, "Si": 23}, "structure": {"method": "A learned potential's quench, last relaxed in r²SCAN+rVV10 by our DFT code.", "cubic_cell_side_angstrom": 10.868, "positions_angstrom": {"B": [[3.41, 4.43, 6.69], [3.98, 0.81, 8.57], [8.69, 7.78, 9.84], [9.1, 0.38, 4.04]], "Ca": [[5.52, 7.48, 8.66], [6.56, 0.37, 2.97], [7.67, 9.16, 6.16], [2.03, 3.86, 1.62]], "Mg": [[9.09, 2.56, 2.16], [0.88, 0.85, 7.59], [10.74, 7.82, 7.67], [8.23, 10.42, 0.45], [1.06, 4.69, 8.56], [0.39, 0.82, 2.0], [5.24, 3.25, 4.73], [1.35, 4.95, 4.73], [4.43, 6.01, 2.86], [6.77, 4.94, 6.51], [9.99, 5.77, 2.33]], "N": [[4.43, 9.96, 2.66], [3.47, 3.46, 5.8], [8.07, 7.2, 4.05], [3.33, 8.23, 8.07], [9.24, 2.58, 6.84], [9.7, 4.42, 8.45], [5.17, 8.28, 0.21], [10.65, 1.77, 9.13], [2.74, 0.28, 8.25], [7.86, 1.31, 1.24], [3.35, 5.43, 7.56], [6.3, 3.43, 0.53], [4.0, 1.63, 1.53], [7.37, 8.96, 1.81]], "O": [[6.79, 0.53, 9.94], [4.12, 1.52, 9.76], [0.52, 4.45, 6.46], [9.17, 6.97, 8.86], [3.3, 10.15, 0.26], [6.46, 7.09, 6.19], [9.73, 7.83, 2.04], [5.12, 0.6, 7.84], [8.77, 5.19, 5.92], [1.32, 8.08, 3.48], [10.77, 2.59, 1.08], [5.92, 2.54, 3.1], [1.02, 8.3, 0.76], [1.7, 3.24, 3.81], [6.76, 9.33, 8.25], [2.9, 6.16, 4.14], [6.68, 2.93, 6.05], [1.45, 3.72, 10.18], [9.91, 1.2, 3.41], [4.2, 4.3, 2.04], [9.6, 7.73, 6.15], [8.1, 0.92, 4.87], [3.24, 7.65, 1.77], [8.4, 5.17, 10.65], [1.67, 7.23, 6.1], [1.69, 1.22, 0.12], [8.92, 9.84, 3.86], [10.13, 10.35, 1.21], [1.06, 5.91, 1.84], [5.97, 5.22, 4.5], [3.66, 1.39, 4.27], [8.01, 2.65, 9.48], [6.56, 6.17, 1.43], [1.94, 0.16, 2.72], [1.4, 1.52, 5.89], [9.5, 8.77, 10.34], [10.5, 5.91, 4.2], [7.46, 7.57, 10.31], [7.03, 5.41, 8.36], [6.0, 9.85, 4.84], [1.14, 6.61, 8.49], [7.62, 0.63, 7.32], [8.49, 4.45, 2.15], [5.4, 7.59, 3.66], [0.79, 9.55, 7.77], [3.47, 8.73, 4.94]], "Si": [[5.12, 2.99, 1.77], [6.53, 0.04, 8.39], [7.37, 4.77, 0.99], [1.63, 7.41, 2.0], [3.43, 0.57, 2.86], [8.47, 8.5, 2.97], [8.46, 5.42, 9.05], [9.37, 2.68, 8.61], [3.28, 0.91, 0.14], [7.85, 1.84, 6.23], [0.62, 2.37, 10.47], [2.47, 6.88, 7.58], [4.81, 9.1, 4.1], [2.38, 9.57, 8.04], [9.34, 6.56, 5.1], [4.07, 9.02, 1.17], [2.35, 7.59, 4.66], [7.21, 2.01, 10.78], [6.47, 6.75, 4.61], [10.4, 8.85, 0.87], [9.84, 4.19, 6.72], [6.59, 7.78, 0.85], [2.41, 2.32, 4.99]]}}, "density": {"method": "The volume that VASP's r²SCAN+rVV10 gave after the learned potential's quench.", "known_error": "It was 4% from the measured density (root mean square) in 45 oxide glasses and dense films.", "g_per_cm3": 2.65}, "thermal_conductivity": {"method": "Calculated by the harmonic theory of Allen and Feldman, in r²SCAN+rVV10 without spin, by our plane-wave PAW DFT code. That relaxed the cell's atoms again at its volume, to 0.003 eV/Å, and found its force constants by perturbation theory, at 500 eV and Γ. They were interpolated to 4×4×4 wavevectors, with the long-ranged forces of the Born charges. A mode's diffusivity sums its couplings to the others by the heat flux, and we gave that sum's delta function a Gaussian's standard deviation of 1.4 meV, which is four spacings of the lower half of the modes. The modes have Bose–Einstein statistics, and the structure is frozen at every temperature. Anharmonicity, the long free paths of sound waves, any electrons' heat and a film's interfaces are left out.", "known_error": "It usually reads low, and it failed its check on films. For about 55 bulk oxide glasses at room temperature, it gave a median 0.8 of the measured value, and 0.65 to 1.1 for eight in ten. About a quarter of those were measured as diffusivities, which we multiplied by our own heat capacities. For 19 oxide and nitride films the median was 0.8 too, but that range was 0.5 to 1.6, and it predicted the changes between one laboratory's films no better than assuming none. In–Zn and In–Ga–Zn oxides read 0.45 to 0.75, and no oxide of Hf or Zr could be checked. Other temperatures are nearly unchecked, and the cold values can be much lower still, as Si₃N₄'s was at 100 K.", "at_300_k_w_per_m_k": 0.883, "along_x_y_and_z_at_300_k_w_per_m_k": [0.874, 0.993, 0.783], "by_temperature_w_per_m_k": {"100 K": 0.417, "150 K": 0.6, "200 K": 0.727, "250 K": 0.817, "300 K": 0.883, "400 K": 0.97, "500 K": 1.02, "600 K": 1.06}}, "dielectric_response": {"method": "Perturbation theory in r²SCAN+rVV10 by our DFT code, on a shifted 2×2×2 mesh, with the ions' part from the harmonic modes at Γ. One soft mode can dominate that part in a cell.", "known_error": "These weren't themselves checked against measurements. In 356 oxide cells both constants were a median 2% above those of a method in VASP, whose static constant erred by about 25% against measured oxides. That one was 1.6 to 1.8 times too high for five of nine films with much La or Zr, and only 0.4 to 0.6 of the four highest measured constants, those of Nb₂O₅, SrTa₂O₆, LaLuO₃ and a bismuth borate.", "electronic_dielectric_constant": 2.77, "static_dielectric_constant": 7.45, "mean_born_charges_e": {"B": 2.02, "Ca": 2.37, "Mg": 2.03, "N": -2.05, "O": -1.76, "Si": 3.03}}, "notes_on_the_results": {"caution": ["In this cell, as last relaxed in r²SCAN+rVV10 by our DFT code, boron has only two neighbours within 2 Å at 1 of 4 sites. The learned potential's fast quench often leaves such atoms, which a real glass needn't have. In r²SCAN+rVV10, cells with them typically have a harmonic mode at 1,800 to 2,100 cm⁻¹, which cells without them lack."]}, "run_times": ["r²SCAN+rVV10 relaxation, perturbation theory with a field and Allen–Feldman sums in our DFT code (102 atoms): 391 s on 16 vCPUs (AMD EPYC)."]}